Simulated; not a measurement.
{"material": "amorphous Ge₃₈Sb₁₄Te₄₈", "family": "selector and phase-change alloys", "design": {"base": "Te", "second": "Ge", "second_percent": 38, "third": "Sb", "third_percent": 14, "fourth": null, "fourth_percent": 0}, "nominal_atomic_percent": {"Ge": 38.0, "Sb": 14.0, "Te": 48.0}, "method": "One cell of this glass, which learned potentials quenched from the melt and DFT then relaxed. One cell's values scatter about the glass's. The melts were cooled under a load, which was chosen to bring six trial glasses near their measured densities. So fast a quench leaves more disorder than a real glass has, and the composition may really crystallise or unmix. The cells were relaxed in r²SCAN+rVV10 at one k-point, without spin, first by VASP and then more tightly by our DFT code, which moved this cell's atoms by up to 0.03 Å. The density, the neighbours, the spectrum and HSE06's levels are our DFT code's, of the cells as it left them. The moduli, the formation energy and any dielectric constant are VASP's, of the cells as VASP had left them. A cell counts as relaxed if no force is over 0.15 eV/Å. A learned potential proposes how the ions follow a strain or a field, and directions in which it slides are pinned. That can leave one cell's modulus a fifth too high. The moduli are Voigt's averages, an upper bound. Neighbours are counted within 0.4 Å of the sum of their covalent radii but not across four-membered rings, and their means are over the atoms. The mean bond length averages each kind of bond's median. The formation energy is from the elements' crystals and molecules, whose runs had their own cutoff and k-meshes, with no correction. The electrons' responses are plain r²SCAN's. The spectrum is our DFT code's, of independent electrons on a 2×2×2 mesh, with the empty bands raised by HSE06's shift. Tauc's line is fitted where α is 100,000 to 400,000 per cm. The index is at 1550 nm, from that spectrum alone. The index leaves out the defects' absorption, below the Tauc gap or under 0.25 eV in r²SCAN. A nearly gapless cell's index can be a fifth from the others'. In plain r²SCAN this cell's gap is 0.32 eV at Γ, but 0.11 eV on the spectrum's mesh, so a gap at Γ overstates its band gap.", "check_against_measurements": {"summary": "Against measurements on chalcogenide films and glasses, this method's mean error, and its root-mean-square error in a change, were: density 3% low and 4% (32 cases, and 1 with no value); Young's modulus 14% low and 20% (32 cases); index 7% high and 11% (18 cases); dielectric constant κ 4% high and 24% (8 cases, and 2 with no value); Tauc gap 22% low and 29% (27 cases). Over amorphous materials of all sorts, they were 1% high and 2% for 50 bond lengths, and 1% high and 13% for 53 coordination numbers. Between like materials the Tauc gap did no better than predicting no change. There were too few cases to judge dielectric constant κ. No formation energy or thermal conductivity was compared. The check didn't have our DFT code's relaxation, spectra and levels, so the errors with those are untested.", "properties": {"density": {"bar": "met", "least_change_taken_as_resolved": "10%"}, "Young's modulus": {"bar": "missed, with an error in a change of 20%, against a bar of 13% and 44% for predicting no change", "least_change_taken_as_resolved": "22%"}, "refractive index": {"bar": "missed, with an error in a change of 11%, against a bar of 3.5% and 22% for predicting no change", "least_change_taken_as_resolved": "13%"}, "mean bond length": {"bar": "missed, with an error in a change of 2.7% among films, against a bar of 2% and 22% for predicting no change", "least_change_taken_as_resolved": "4%"}, "mean coordination number": {"bar": "missed, with an error in a change of 13% (15% among films), against a bar of 10% and 69% for predicting no change", "least_change_taken_as_resolved": "17%"}}, "failed": {"Tauc gap, between like materials": "an error in a change of 29%, against a bar of 9% and 24% for predicting no change"}}, "atoms_in_the_cell": {"Ge": 38, "Sb": 14, "Te": 48}, "density_g_per_cm3": 5.71, "youngs_modulus_gpa": null, "mean_coordination": 3.0, "mean_bond_length_angstrom": 2.775, "formation_energy_ev_per_atom": 0.061, "refractive_index": 5.398, "tauc_gap_ev": 0.298, "bulk_modulus_gpa": null, "shear_modulus_gpa": null, "hse06_gap_between_levels_at_gamma_ev": 0.516, "failures": ["It gave no response to a field. As VASP had left it, its gap in r²SCAN is under 0.25 eV, which is too narrow for a finite field."], "structure_from_the_learned_potential": {"cubic_cell_side_angstrom": 14.524, "positions_angstrom": {"Ge": [[12.422, 13.819, 10.171], [2.36, 1.422, 7.322], [2.968, 5.623, 14.396], [2.686, 11.729, 10.264], [13.566, 4.491, 13.663], [8.257, 12.805, 0.309], [11.533, 0.428, 14.492], [4.553, 10.888, 8.332], [13.677, 8.016, 11.46], [2.086, 3.605, 11.042], [2.45, 3.461, 4.023], [3.373, 7.464, 10.926], [3.98, 13.175, 1.473], [2.752, 10.897, 3.23], [10.64, 7.334, 9.253], [2.732, 5.358, 7.395], [11.565, 10.19, 0.069], [0.241, 12.168, 13.456], [6.058, 13.912, 0.224], [1.662, 14.299, 3.761], [1.369, 1.643, 0.203], [8.365, 1.051, 2.642], [8.258, 10.88, 5.162], [7.593, 7.316, 7.371], [13.311, 10.312, 8.484], [8.173, 11.522, 9.571], [10.576, 3.342, 5.268], [9.412, 1.899, 8.662], [11.464, 6.617, 6.869], [4.593, 11.734, 11.915], [14.295, 9.691, 4.773], [13.508, 6.056, 8.312], [13.305, 2.662, 2.668], [9.613, 0.043, 7.014], [6.665, 4.72, 4.743], [7.805, 13.217, 5.998], [3.472, 7.016, 3.586], [5.231, 8.294, 4.801]], "Sb": [[9.258, 1.589, 12.476], [10.95, 5.848, 2.082], [7.537, 10.234, 0.828], [1.397, 14.134, 10.657], [5.962, 4.565, 12.197], [8.923, 13.197, 12.231], [10.129, 13.62, 1.987], [10.867, 11.167, 4.406], [14.297, 8.411, 2.399], [6.321, 7.425, 1.499], [1.129, 12.211, 7.185], [12.167, 9.199, 6.268], [9.842, 7.075, 12.753], [2.549, 8.556, 1.651]], "Te": [[5.861, 14.024, 12.107], [0.506, 8.159, 8.885], [1.332, 6.153, 12.237], [11.393, 0.872, 5.3], [3.481, 1.287, 2.372], [0.548, 3.96, 8.294], [5.11, 7.156, 13.12], [11.446, 1.825, 10.342], [3.762, 3.143, 13.383], [13.888, 12.332, 4.975], [12.349, 7.529, 14.203], [4.114, 3.258, 6.273], [3.317, 13.738, 5.979], [10.778, 12.676, 8.346], [8.841, 3.694, 3.274], [13.97, 11.061, 1.331], [14.387, 2.229, 12.32], [5.387, 10.69, 3.802], [14.371, 0.114, 8.257], [5.928, 9.949, 10.466], [4.885, 4.971, 2.56], [2.474, 13.672, 13.807], [11.478, 9.637, 10.409], [8.18, 6.718, 9.966], [4.576, 5.229, 9.813], [11.248, 3.545, 0.412], [6.408, 13.164, 8.239], [6.451, 0.148, 4.275], [12.229, 5.642, 10.616], [9.421, 4.197, 7.432], [10.262, 9.348, 2.349], [8.356, 5.802, 0.345], [2.207, 9.683, 5.682], [0.581, 4.343, 1.425], [1.482, 6.039, 4.968], [5.005, 8.031, 7.377], [0.39, 1.927, 4.905], [7.033, 1.843, 0.458], [1.307, 10.162, 11.983], [7.402, 2.078, 10.271], [8.884, 9.718, 12.917], [4.774, 10.644, 14.301], [12.518, 4.93, 4.534], [13.817, 0.2, 1.397], [11.733, 12.76, 12.879], [7.633, 7.289, 4.202], [3.524, 1.222, 9.803], [8.804, 9.729, 7.509]]}}, "structure_relaxed_by_dft": {"cubic_cell_side_angstrom": 14.549, "positions_angstrom": {"Ge": [[12.484, 13.675, 10.145], [2.375, 1.506, 7.457], [2.781, 5.676, 14.388], [2.9, 11.778, 10.062], [13.52, 4.314, 13.702], [8.31, 12.87, 0.377], [11.561, 0.378, 0.179], [4.737, 10.921, 8.229], [13.777, 8.031, 11.411], [2.028, 3.41, 11.089], [2.525, 3.481, 4.053], [3.336, 7.266, 10.807], [4.003, 13.116, 1.481], [2.679, 10.958, 3.276], [10.634, 7.55, 9.198], [2.67, 5.375, 7.416], [11.653, 10.169, 14.441], [0.453, 11.927, 13.088], [6.087, 13.922, 0.276], [1.751, 14.303, 3.939], [1.35, 1.543, 0.319], [8.239, 1.135, 2.718], [8.286, 10.998, 5.038], [7.629, 7.281, 7.263], [13.306, 10.413, 8.494], [8.296, 11.515, 9.572], [10.621, 3.431, 5.348], [9.509, 1.885, 8.739], [11.299, 6.787, 6.705], [4.753, 11.741, 11.838], [14.317, 9.837, 4.712], [13.357, 6.106, 8.169], [13.305, 2.694, 2.748], [9.626, 0.111, 6.983], [6.577, 4.972, 4.887], [7.778, 13.318, 5.976], [3.483, 7.11, 3.528], [5.267, 8.387, 4.741]], "Sb": [[9.409, 1.603, 12.591], [10.722, 5.778, 2.08], [7.615, 10.307, 0.864], [1.432, 14.039, 10.659], [5.836, 4.572, 12.238], [9.026, 13.243, 12.342], [10.059, 13.74, 2.184], [10.957, 11.301, 4.377], [14.369, 8.432, 2.363], [6.381, 7.354, 1.435], [1.156, 12.183, 7.327], [12.188, 9.315, 6.235], [9.817, 7.073, 12.836], [2.556, 8.679, 1.617]], "Te": [[5.979, 14.062, 12.185], [0.373, 8.169, 8.869], [1.192, 6.021, 12.164], [11.462, 0.987, 5.276], [3.558, 1.227, 2.448], [0.384, 4.021, 8.256], [4.977, 7.186, 13.045], [11.546, 1.71, 10.441], [3.642, 3.168, 13.429], [13.918, 12.466, 5.072], [12.22, 7.282, 14.354], [4.135, 3.307, 6.337], [3.36, 13.818, 6.196], [10.78, 12.729, 8.275], [8.738, 3.754, 3.454], [14.075, 10.944, 0.99], [14.45, 2.012, 12.464], [5.293, 10.858, 3.887], [14.354, 0.128, 8.309], [5.99, 9.887, 10.388], [4.878, 4.999, 2.592], [2.421, 13.63, 13.898], [11.51, 9.86, 10.458], [8.192, 6.705, 9.848], [4.569, 5.0, 9.777], [11.26, 3.344, 0.626], [6.491, 13.2, 8.329], [6.322, 0.314, 4.366], [12.18, 5.765, 10.544], [9.522, 4.221, 7.56], [10.454, 9.477, 2.294], [8.227, 5.598, 0.237], [2.128, 9.724, 5.797], [0.533, 4.378, 1.426], [1.555, 6.077, 4.957], [4.994, 7.696, 7.248], [0.471, 1.969, 5.0], [6.975, 1.881, 0.536], [1.744, 9.968, 11.726], [7.545, 2.15, 10.402], [8.767, 9.679, 12.897], [4.894, 10.713, 14.281], [12.457, 5.105, 4.492], [13.816, 0.21, 1.63], [11.823, 12.788, 13.102], [7.703, 7.42, 4.065], [3.588, 1.109, 9.905], [8.69, 9.797, 7.4]]}}, "structure_as_vasp_had_left_it": {"cubic_cell_side_angstrom": 14.562, "positions_angstrom": {"Ge": [[12.492, 13.697, 10.165], [2.373, 1.505, 7.468], [2.785, 5.686, 14.411], [2.901, 11.789, 10.058], [13.526, 4.324, 13.715], [8.319, 12.875, 0.378], [11.568, 0.375, 0.192], [4.761, 10.932, 8.224], [13.781, 8.037, 11.421], [2.031, 3.425, 11.098], [2.526, 3.484, 4.061], [3.33, 7.283, 10.822], [4.001, 13.127, 1.478], [2.686, 10.981, 3.259], [10.64, 7.557, 9.204], [2.681, 5.384, 7.428], [11.652, 10.178, 14.456], [0.447, 11.936, 13.086], [6.091, 13.926, 0.27], [1.746, 14.31, 3.948], [1.347, 1.55, 0.321], [8.243, 1.133, 2.723], [8.29, 11.007, 5.042], [7.635, 7.286, 7.269], [13.323, 10.417, 8.492], [8.32, 11.538, 9.584], [10.623, 3.432, 5.351], [9.512, 1.89, 8.754], [11.305, 6.78, 6.702], [4.756, 11.745, 11.843], [14.337, 9.835, 4.704], [13.366, 6.1, 8.176], [13.313, 2.695, 2.759], [9.633, 0.115, 6.993], [6.585, 4.976, 4.899], [7.786, 13.334, 5.98], [3.483, 7.117, 3.528], [5.266, 8.397, 4.747]], "Sb": [[9.417, 1.607, 12.623], [10.728, 5.786, 2.091], [7.623, 10.307, 0.877], [1.432, 14.055, 10.675], [5.841, 4.581, 12.258], [9.038, 13.253, 12.347], [10.063, 13.741, 2.197], [10.975, 11.309, 4.38], [14.382, 8.431, 2.347], [6.38, 7.362, 1.433], [1.152, 12.181, 7.345], [12.205, 9.311, 6.233], [9.825, 7.083, 12.833], [2.564, 8.684, 1.602]], "Te": [[5.99, 14.067, 12.185], [0.377, 8.166, 8.863], [1.188, 6.032, 12.187], [11.474, 0.987, 5.283], [3.558, 1.225, 2.447], [0.395, 4.018, 8.278], [4.978, 7.202, 13.063], [11.559, 1.724, 10.451], [3.647, 3.171, 13.45], [13.931, 12.467, 5.07], [12.241, 7.307, 14.341], [4.144, 3.31, 6.345], [3.361, 13.823, 6.208], [10.796, 12.742, 8.281], [8.748, 3.763, 3.449], [14.09, 10.953, 0.989], [14.454, 2.015, 12.475], [5.306, 10.869, 3.886], [14.37, 0.12, 8.315], [6.005, 9.897, 10.394], [4.883, 5.001, 2.598], [2.42, 13.644, 13.903], [11.522, 9.872, 10.47], [8.195, 6.702, 9.861], [4.563, 5.004, 9.791], [11.267, 3.348, 0.625], [6.506, 13.223, 8.339], [6.318, 0.312, 4.372], [12.187, 5.763, 10.554], [9.52, 4.227, 7.566], [10.46, 9.467, 2.306], [8.239, 5.608, 0.233], [2.139, 9.737, 5.789], [0.531, 4.383, 1.429], [1.554, 6.079, 4.961], [4.997, 7.718, 7.262], [0.468, 1.972, 5.013], [6.99, 1.878, 0.524], [1.741, 9.973, 11.721], [7.553, 2.174, 10.431], [8.784, 9.698, 12.912], [4.903, 10.72, 14.291], [12.465, 5.11, 4.503], [13.829, 0.207, 1.642], [11.846, 12.807, 13.109], [7.706, 7.431, 4.072], [3.592, 1.115, 9.922], [8.704, 9.805, 7.409]]}}, "notes_on_the_results": {"why_null": "Values of youngs_modulus_gpa, bulk_modulus_gpa and shear_modulus_gpa that aren't known to be sound are left out."}, "run_times": ["melt and quench on a learned NEP in LAMMPS, and an anneal on PET-MAD-S 1.6, 6 runs (100 atoms): 837 to 1,148 s each on 4 vCPUs (AMD EPYC).", "r²SCAN+rVV10 relaxation in our DFT code, 6 runs (100 atoms): 70 to 180 s each on 8 vCPUs (AMD EPYC).", "r²SCAN optical spectrum and HSE06 levels in our DFT code, 6 runs (100 atoms): 100 to 307 s each on 16 vCPUs (AMD EPYC)."]}